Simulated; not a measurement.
{"formula": "Ca4BiS2", "space_group": "Cmcm", "property": "magnetic ordering temperature, exchange couplings and magnons", "method": {"name": "r²SCAN linear response, with a classical Monte Carlo", "program": "The DFT code and UppASD 6.0.2", "known_error": "Our tests had too few crystals with such spins to give its error."}, "notes": ["The spins are turned slightly, with all the electrons free to relax, and the energy is mapped on E = −Σ J e·e over pairs of unit vectors, so a positive J favours parallel spins.", "The Curie–Weiss temperature is much rougher than an ordering temperature, and can have the wrong sign where couplings compete.", "A coupling's neighbours are the number of such pairs that an atom of its first site has, on average.", "An element's sites are numbered as they come in the structure.", "The values leave out spin–orbit coupling.", "The remaining notes are on the crystal's structure and ground state.", "Without spin–orbit coupling, the gap in r²SCAN+rVV10 of a compound of Pb, Bi or Po can be far wider than the real one, as it is in PbTe and Bi₂Te₃.", "r²SCAN+rVV10 can choose the wrong magnetic order, or give one to a crystal that really has none."], "caution": "Some of these results are doubtful; see the notes after them.", "values": {"neel_temperature_K": 33, "mean_field_temperature_K": 106, "curie_weiss_temperature_K": 75, "model_keeps_the_order": true, "magnon_bandwidth_meV": 338, "fastest_magnon_speed_km_per_s": 32, "mean_spins_with_what_they_induce_μB": {"Ca2": 0.31, "Ca3": 0.16}, "chief_couplings": [{"pair": "Ca3–Ca3", "distance_Å": 3.55, "neighbours": 1, "spins": "parallel", "J_meV": 6.67}, {"pair": "Ca3–Ca3", "distance_Å": 3.92, "neighbours": 2, "spins": "parallel", "J_meV": 0.37}, {"pair": "Ca3–Ca3", "distance_Å": 4.24, "neighbours": 2, "spins": "parallel", "J_meV": -0.54}, {"pair": "Ca3–Ca3", "distance_Å": 5.53, "neighbours": 2, "spins": "parallel", "J_meV": -0.82}, {"pair": "Ca2–Ca3", "distance_Å": 3.84, "neighbours": 4, "spins": "parallel", "J_meV": 6.38}, {"pair": "Ca2–Ca3", "distance_Å": 7.12, "neighbours": 4, "spins": "parallel", "J_meV": -0.64}, {"pair": "Ca2–Ca3", "distance_Å": 9.49, "neighbours": 2, "spins": "opposed", "J_meV": -0.86}, {"pair": "Ca2–Ca2", "distance_Å": 4.24, "neighbours": 2, "spins": "parallel", "J_meV": 5.5}, {"pair": "Ca2–Ca2", "distance_Å": 8.47, "neighbours": 2, "spins": "parallel", "J_meV": -0.74}]}, "structure": {"cell": {"a": 4.236, "b": 13.326, "c": 13.654}, "sites": [["Ca", "4a", 0, 0, 0], ["Ca", "4c", 0, 0.4337, 0.25], ["Ca", "8f", 0, 0.2661, 0.6199], ["Bi", "4c", 0, 0.1096, 0.25], ["S", "8f", 0, 0.367, 0.0554]], "relaxed_in": "r²SCAN+rVV10", "starting_structure": "a calculated one from the Alexandria database"}, "ground_state": {"method": "r²SCAN+rVV10", "program": "dft", "energy_above_hull_meV_per_atom": 78, "magnetic_order": "antiferromagnetic"}, "notes_on_the_results": {"notes": ["No d or f shell in it has a moment of over 0.25 μB, so the model takes the atoms with the largest moments for its spins. Such moments needn't act as rigid spins, so its temperatures may be far off.", "In this calculation it is an insulator, with a gap of 0.47 eV. That is judged on a k-mesh, between whose points so narrow a gap may close.", "All of one atom's couplings add up to: Ca2 +36.6, Ca3 +19.1 meV. In such a sum each counts as positive where it favours this order. The model fades them out between 7 and 14 Å, and each sum is of the faded ones, though the chief couplings are given whole. In the model, parallel spins lie 3.4 meV per spin above this order, with the structure held.", "In the model this order is stable against every small turn, so no spiral, canting or other order lies lower. But the DFT code, with all the couplings that its k-mesh gives and none faded out, warned that the order is unstable. So it is doubtful that the order holds, though the model keeps it.", "In one direction its order has next to no stiffness, since its layers or chains are hardly coupled or since couplings cancel, and a lone layer or chain of such spins never quite orders. So the Monte Carlo's figure is only an estimate: the temperature at which the order spreads across the finite sample that was simulated, or across one of its layers. Whether and where the real crystal orders would depend on its anisotropy and on quantum fluctuations, which are left out.", "The magnons are from linear spin-wave theory without anisotropy. The long waves' speed in the slowest direction couldn't be settled.", "The response is on a k-mesh of 48 points, with a smearing of 0.05 eV.", "With the same couplings, quantum spins that all had one S would have mean-field and Curie–Weiss temperatures (S + 1)/S times as large as these classical ones. But the model's moments differ in size, and if the real spins do too, no such factor holds.", "The remaining notes are on the crystal's structure and ground state.", "The ground state's band edges weren't searched for again with spin–orbit coupling, so its gap with that may be too wide."]}, "run_times": {"this_property": ["r²SCAN single point (28 atoms, 24 k-points, spin-polarised, light settings): 21 s on 16 vCPUs (Intel Xeon).", "r²SCAN single point with exchange couplings (28 atoms, 48 k-points, spin-polarised): 11 min on 16 vCPUs (Intel Xeon).", "UppASD, classical Heisenberg Monte Carlo temperature scan with the model's ground state and spin waves (12 spins and 1,092 couplings per cell, supercells of some thousands of spins): 4.2 min on 2 vCPUs (AMD EPYC).", "Together these used 3.1 vCPU-hours."]}}